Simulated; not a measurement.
{"formula": "C7H9NO", "space_group": "Pc", "property": "effective masses", "method": {"name": "r²SCAN+rVV10 without spin–orbit coupling or phonons, as the bare bands' conductivity masses, averaged over each edge's carriers at 300 K", "program": "The DFT code and BoltzTraP2 26.3.1"}, "notes": ["A carrier's mass is the harmonic mean over directions.", "The distance to the next band is the least at one k-point, among the states within 0.1 eV of the edge.", "Coordinates of k are in the reciprocal axes of the conventional cell.", "The remaining notes are on the crystal's structure and ground state.", "In a crystal of molecules, the gap in r²SCAN+rVV10 was typically 35 to 45% narrower than by G₀W₀ in our tests."], "values": {"electron_mass_mₑ": 4.3, "electron_masses_by_direction_mₑ": {"at 8° from the normal to the bc plane": 3.2, "at 8° from c": 5.1, "along b": 5.2}, "electron_density_of_states_mass_mₑ": 4.7, "effective_density_of_conduction_states_at_300_K_per_cm3": 2.5e+20, "conduction_bottom_at": "Γ", "distance_to_the_next_conduction_band_eV": 0.12, "hole_mass_mₑ": 11, "hole_masses_by_direction_mₑ": {"at 13° from [101]": 6.9, "at 7° from [10−1]": 11, "along b": 30}, "hole_density_of_states_mass_mₑ": 17, "effective_density_of_valence_states_at_300_K_per_cm3": 1.7e+21, "valence_top_at": "near k = (0.56, 0, −0.29)", "distance_to_the_next_valence_band_eV": 0.0}, "structure": {"cell": {"a": 5.483, "b": 7.705, "c": 7.733, "beta": 111.73}, "sites": [["C", "2a", 0, 0.1294, 0], ["C", "2a", 0.0461, 0.2997, 0.748], ["C", "2a", 0.255, 0.1743, 0.1168], ["C", "2a", 0.2974, 0.3442, 0.8683], ["C", "2a", 0.4043, 0.2833, 0.0503], ["C", "2a", 0.8977, 0.1911, 0.8172], ["C", "2a", 0.9344, 0.3617, 0.5507], ["H", "2a", 0.056, 0.4633, 0.5266], ["H", "2a", 0.2358, 0.0413, 0.3397], ["H", "2a", 0.4141, 0.4272, 0.8156], ["H", "2a", 0.4875, 0.1765, 0.3956], ["H", "2a", 0.6034, 0.3173, 0.139], ["H", "2a", 0.5637, 0.0659, 0.7552], ["H", "2a", 0.7359, 0.4129, 0.5157], ["H", "2a", 0.9219, 0.2558, 0.4528], ["H", "2a", 0.8805, 0.0468, 0.0507], ["O", "2a", 0.6555, 0.1469, 0.6977], ["N", "2a", 0.3678, 0.0984, 0.2941]], "relaxed_in": "r²SCAN+rVV10", "starting_structure": "a measured one from the Crystallography Open Database"}, "ground_state": {"method": "r²SCAN+rVV10", "program": "dft", "energy_above_hull_meV_per_atom": 125, "magnetic_order": "none"}, "notes_on_the_results": {"notes": ["The remaining notes are on the crystal's structure and ground state.", "Its volume ends 6% smaller than in the measured structure from which it began. The calculation leaves out thermal and zero-point expansion."], "on_the_method": {"known_error": "We have no test on crystals of molecules or on bands as narrow as its electrons' and holes', whose masses depend strongly on the functional, and whose real carriers often hop as small polarons."}}, "run_times": {"this_property": ["r²SCAN+rVV10 single point with band energies, 7 runs (36 atoms, 36 k-points): from 4 s (bands at 1 k-point) to 32 s (bands at 294 k-points) on 16 vCPUs, summing to 2.0 min.", "BoltzTraP2, band interpolation and Boltzmann transport (36 atoms, 4 bands, 567 irreducible k-points): 21 s on 4 vCPUs (Intel Xeon).", "Together these used 34 vCPU-minutes."]}}